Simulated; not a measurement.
{"formula": "Sr2ScGaO5", "space_group": "Ima2", "property": "point defect", "of": {"defect": "Ni on Sc's site"}, "method": {"name": "HSE06 supercell at one k-point, with the atoms held where r²SCAN left them after a search in PBEsol, and corrected for its size", "program": "VASP 6.6.1, with our DFT code for the band gap and the permittivities, and pydefect 0.10.1 for the correction", "known_error": "Twelve levels of V to Ni in five semiconductors, none an oxide or halide, lay 0.2 eV too near the valence band on average and up to 0.75."}, "notes": ["Charges from +1 to −3 were calculated, in a supercell of 90 atoms whose images lie 11.8 Å apart. There, at one mean-value k-point, away from Γ, VASP relaxed 26 defect structures with PBEsol, and then, with r²SCAN, the best at each charge that the defect held. A relaxation stops, often at its first step in the second functional, once it is predicted to gain under 4 meV more in the first or 8 meV in the second, and that gain is counted. One that runs out of steps may have up to 50 meV left. The size correction (after Kumagai and Oba) uses a static permittivity of 12 to 21 by axis.", "VASP then ran HSE06 on five of the defect's structures and on the perfect cell, with the atoms held. Those are the states that were stable in r²SCAN or might become so, with any other spin that lay lowest in PBEsol but that neither of the two could hold, and the hybrid hasn't tested any other charge. The valence-band top is the perfect cell's highest level, moved by r²SCAN's step from its k-point to the true top, and the gap of 4.5 eV is HSE06's by our DFT code.", "Where Ni has a partly filled d or f shell, its levels are less sure, since its structures and spins come from semilocal functionals, and a hybrid too can misplace such a shell.", "Only the nearest neighbours are listed, so longer bonds may be left out.", "The remaining notes are on the crystal's structure and ground state.", "The gap in r²SCAN is typically 20 to 30% too narrow, by our tests."], "caution": "Some of these results are doubtful; see the notes after them.", "structure": {"cell": {"a": 15.112, "b": 5.925, "c": 5.697}, "sites": [["Sr", "8c", 0.1116, 0.0205, 0], ["Sc", "4a", 0, 0, 0.4937], ["Ga", "4b", 0.25, 0.5722, 0.0238], ["O", "4b", 0.25, 0.6592, 0.3447], ["O", "8c", 0.012, 0.7465, 0.2459], ["O", "8c", 0.1441, 0.0663, 0.4721]], "relaxed_in": "r²SCAN", "starting_structure": "a calculated one from the Materials Project"}, "values": {"host_band_gap_eV": 4.5, "stable_charges": [1, 0, -1], "transition_levels": [{"charges": "+1/0", "above_valence_band_eV": 0.13, "below_conduction_band_eV": 4.38}, {"charges": "0/-1", "above_valence_band_eV": 1.5, "below_conduction_band_eV": 3.0}]}, "ground_state": {"method": "r²SCAN", "program": "our DFT code", "energy_above_hull_meV_per_atom": 0, "magnetic_order": "none"}, "notes_on_the_results": {"notes": ["As the Fermi level rises through the gap, the defect's charge goes from +1 to 0, then −1. (+1/0) lies 0.13 eV above the valence-band top and 4.38 eV below the conduction-band bottom. (0/−1) lies 1.50 eV above the valence-band top and 3.00 eV below the conduction-band bottom.", "Counting from the valence-band top, the study from r²SCAN's energies, in the same gap, has (+1/0) at 0.83 eV; (0/−1) at 2.09 eV.", "At a charge of −1, with two unpaired electrons and 86% of the atoms' spin on one Ni, it has 6 O at 2.05 to 2.25 Å, where Sc had 6 O at 2.06 to 2.22 Å. At a charge of 0, with one unpaired electron and 78% of the atoms' spin on one Ni, it has 6 O at 1.93 to 2.27 Å, where Sc had 6 O at 2.06 to 2.22 Å. At a charge of +1, it has 6 O at 1.91 to 2.04 Å, where Sc had 6 O at 2.06 to 2.22 Å.", "In HSE06 some of the charge is in a band at a charge of −3, so that state is left out.", "HSE06 often makes so wide a gap too narrow, by a few tenths of an eV or, in the widest, by over 2 eV, so levels may lie further from one edge or both than is given, and one just inside the true gap may be missed."]}, "run_times": {"this_property": ["Our DFT code, r²SCAN single point (18 atoms, 32 k-points): 11 s on 4 vCPUs (AMD EPYC).", "Our DFT code, HSE06 single point (18 atoms, 32 k-points): 54 s on 16 vCPUs (AMD EPYC).", "Our DFT code, r²SCAN single point with band energies (18 atoms, 75 k-points, bands at 4 k-points): 16 s on 4 vCPUs (AMD EPYC).", "Our DFT code, r²SCAN DFPT Γ-point phonons, permittivity and Born charges with their ground state (18 atoms, 32 k-points, further k-points of its own for the field's response): 6.7 min on 4 vCPUs (AMD EPYC 7R43).", "pydefect, finite-size charge corrections, 32 runs: 2 to 3 s each on 4 vCPUs, summing to 76 s.", "Its runs, timed or not, include those on the perfect crystal, and the semilocal search for the defect's structures."]}}